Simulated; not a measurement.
{"formula": "RbVBr3", "space_group": "P6_3cm", "property": "band gap and magnetic moments under pressure", "method": {"name": "r²SCAN+U+rVV10 (U = 1 eV on V), from cells of slightly less and more volume with the shape and atoms relaxed, at 0 K", "program": "dft", "known_error": "In our tests of r²SCAN on nine mostly stiff crystals without moments, the gap's dE/d ln V was on average 1.0 eV from the measured one and its dE/dP 7 meV per GPa, though a soft crystal's error per GPa can be many times that, and those tests say nothing of a magnet's slopes."}, "notes": ["The remaining notes are on the crystal's structure and ground state.", "In our tests on five chlorides and bromides, the gap in r²SCAN with a U was up to 1.5 eV too narrow.", "r²SCAN+U+rVV10 can choose the wrong magnetic order, or give one to a crystal that really has none."], "caution": "Some of these results are doubtful; see the notes after them.", "structure": {"cell": {"a": 12.774, "c": 6.287}, "sites": [["Rb", "6c", 0.3342, 0, 0], ["V", "2a", 0, 0, 0.2056], ["V", "4b", "1/3", "2/3", 0.2742], ["Br", "6c", 0.1656, 0, 0.455], ["Br", "12d", 0.1679, 0.5008, 0.5245]], "relaxed_in": "r²SCAN+U+rVV10 (U = 1 eV on V)", "starting_structure": "a measured one from the Crystallography Open Database"}, "values": {"gap_slope_with_pressure_meV_per_GPa": null, "gap_slope_with_log_volume_eV": null, "least_direct_gap_slope_with_log_volume_eV": null, "log_moment_slope_with_log_volume": null, "hydrostatic_bulk_modulus_GPa": null}, "ground_state": {"method": "r²SCAN+U+rVV10", "program": "dft", "energy_above_hull_meV_per_atom": 0, "band_gap_eV": 3.15, "magnetic_order": "antiferromagnetic"}, "notes_on_the_results": {"notes": ["Under pressure the structure rearranges, with atoms moving by up to 0.15 Å, so the numbers that follow may be far off, and don't count as results. With 2% less and more volume (steps of 0.02 in ln V), and the shape and atoms relaxed, in the same magnetic order, the pressure changes by +0.42 and −0.38 GPa, which is a bulk modulus of 20.1 GPa. Each 1% of volume changes a by 0.31% and c by 0.39%. The r²SCAN+U+rVV10 gap changes by −9 meV when squeezed and by +15 meV when stretched, so dE/d ln V is 0.59 eV and dE/dP is −29.4 meV per GPa. The least direct gap changes by −9 meV when squeezed and by +13 meV when stretched, so its dE/d ln V is 0.54 eV and its dE/dP is −27.1 meV per GPa. The integral of the spin density's size, which is 0.62 μB per atom, changes by −0.21% when squeezed and by +0.19% when stretched, so d ln m/d ln V is 0.10.", "Its elastic constants didn't settle whether the structure is mechanically stable, and these results are for it with its symmetry kept."]}, "run_times": {"this_property": ["r²SCAN+U+rVV10 relaxation in a fixed cell, 5 runs (30 atoms, 54 k-points, spin-polarised): from 54 s (1 step) to 6.0 min (9 steps) on 16 vCPUs (AMD EPYC), summing to 14 min.", "r²SCAN+U+rVV10 single point with band energies, 3 runs (30 atoms, 54 k-points, spin-polarised): from 85 s (bands at 29 k-points) to 1.9 min (bands at 43 k-points) on 16 vCPUs (AMD EPYC), summing to 4.9 min.", "Together these used 5.1 vCPU-hours."]}}